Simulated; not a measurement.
{"formula": "Y3MnO6", "space_group": "Cmc2_1", "property": "effective masses", "method": {"name": "r²SCAN+U without spin–orbit coupling or phonons, as the bare bands' conductivity masses, averaged over each edge's carriers at 300 K", "program": "The DFT code and BoltzTraP2 26.3.1"}, "notes": ["A carrier's mass is the harmonic mean over directions.", "The distance to the next band is the least at one k-point, among the states within 0.1 eV of the edge.", "The moments are held in their order, which a real crystal may have lost at 300 K. Another order, even of nearly the same energy, can halve or double a heavy mass.", "Values are capped at 50 mₑ. A heavier mass is only rough, and the interpolation's noise can make it far too light.", "These masses can depend strongly on the U, and with the same U two codes differed by a quarter in one of our tests. Real carriers in such a crystal may hop as small polarons, which are left out.", "Coordinates of k are in the reciprocal axes of the conventional cell.", "The remaining notes are on the crystal's structure and ground state.", "In our tests on oxides, the gap in r²SCAN with a U missed measured ones by 0.5 eV on average, and was about as often too wide as too narrow.", "r²SCAN+U can choose the wrong magnetic order, or give one to a crystal that really has none."], "caution": "Some of these results are doubtful; see the notes after them.", "structure": {"cell": {"a": 8.972, "b": 10.801, "c": 5.384}, "sites": [["Y", "4a", 0, 0.105, 0], ["Y", "8b", 0.2058, 0.3832, 0.0557], ["Mn", "4a", 0, 0.3571, 0.5654], ["O", "4a", 0, 0.2796, 0.2575], ["O", "4a", 0, 0.4801, 0.8429], ["O", "8b", 0.1497, 0.253, 0.7452], ["O", "8b", 0.1581, 0.0144, 0.2789]], "relaxed_in": "r²SCAN+U (U = 1.7 eV on Mn)", "starting_structure": "a guess, made by putting other elements into a known structure and scaling its cell"}, "values": {"electron_mass_mₑ": 30, "electron_masses_by_direction_mₑ": {"along c": 14, "along b": "over 50", "along a": "over 50"}, "electron_density_of_states_mass_mₑ": 18, "effective_density_of_conduction_states_at_300_K_per_cm3": 2e+21, "conduction_bottom_at": "near k = (0, 0.68, 0.14)", "distance_to_the_next_conduction_band_of_its_spin_eV": 1.82, "hole_mass_mₑ": 7.5, "hole_masses_by_direction_mₑ": {"along a": 4.7, "along b": 8.3, "along c": 16}, "hole_density_of_states_mass_mₑ": 6.4, "effective_density_of_valence_states_at_300_K_per_cm3": 4e+20, "valence_top_at": "zone-boundary point k = (0, 0, 0.5)", "distance_to_the_next_valence_band_of_its_spin_eV": 0.33}, "ground_state": {"method": "r²SCAN+U", "program": "dft", "energy_above_hull_meV_per_atom": 80, "magnetic_order": "antiferromagnetic"}, "notes_on_the_results": {"notes": ["The conduction band comes within 0.02 eV of its bottom at a point near k = (0, 0.73, 0.12) too.", "Electrons, whose edge lies at a point near k = (0, 0.68, 0.14): 14.1 mₑ along c, 66 along b and 67 along a, with a harmonic mean of 29.7. Their band comes within 0.02 eV of that edge at a point near k = (0, 0.73, 0.12). Their density-of-states mass, with all bands and valleys, is 18.3 mₑ. At the edge's own wavevector, the next band of its spin lies 2.05 eV higher. Among the states within 0.1 eV of the edge, that vertical distance falls to about 1.82 eV.", "The gap of these bands, 1.56 eV, is well under HSE06's, 2.88, but HSE06 can overstate the gaps of such compounds, so either may be the nearer.", "The remaining notes are on the crystal's structure and ground state.", "The crystal's relaxation moved far from the starting structure.", "In rougher runs, whose k-points may differ, another magnetic order lies only 3.0 meV per Mn above the one that is given, and has a gap in r²SCAN+U that is about 0.4 eV narrower."], "on_the_method": {"known_error": "We have no test on magnets or on bands as narrow as its electrons' and holes', whose masses depend strongly on the functional and the U, and whose real carriers often hop as small polarons."}}, "run_times": {"this_property": ["r²SCAN+U single point with band energies, 5 runs (20 atoms, 180 k-points, spin-polarised): from 30 s (bands at 1 k-point) to 90 s (bands at 297 k-points) on 16 vCPUs (AMD EPYC), summing to 5.5 min.", "BoltzTraP2, band interpolation and Boltzmann transport (20 atoms, 6 bands, 320 irreducible k-points): 4 s on 4 vCPUs (AMD EPYC).", "Together these used 88 vCPU-minutes."]}}